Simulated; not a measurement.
{"film": "Ir", "face": "Ir(111)", "precursor": "IrF6", "co_reactants": ["(CH3)2NNH2"], "about": "A calculated cycle of thermal atomic layer deposition (ALD), in growth on one face of the film itself, so it says nothing of nucleation on another material. Its values are calculated, and use a measurement only where they say so. The precursor and the process may never have been tried, and volatility wasn't calculated. * marks an adsorbed species, (g) a gas and (s) a solid. Formulas show which atoms are joined, and no multiple bonds.", "caveat": "In rev-vdW-DF2's tests of this slab with Cl, CO and an adatom, a finer k-mesh than the energies' moved an energy of adsorption by up to 0.02 eV (1.0%), a wider cell (where the site was the same) by 0.05 eV (2.3%), and more held layers by 0.06 eV (2.9%), where the percentages are of those energies' mean size.", "series": ["Thermal ALD on Ir(111) with (CH3)2NNH2, in which the metal's precursor changes", "Thermal ALD on Ir(111) from IrF6, in which the co-reactant changes", "Thermal ALD from IrF6 and (CH3)2NNH2, in which the film or its face changes"], "conditions": "IrF6 at 10 Pa for 2 s, then (CH3)2NNH2 at 100 Pa for 10 s, each followed by 5 s in vacuum.", "method": {"slab": "The slab was cut from the crystal at rev-vdW-DF2's lattice (a = 3.859 Å), and is 11.1 Å thick, with its lowest 67% of atoms held.", "dft": "Plane-wave PAW DFT in our DFT code. Each adsorbed fragment and each step was calculated alone on a slab about 11 to 14 Å wide. Learned potentials proposed poses and paths, and rev-vdW-DF2 gave the structures and the adsorbates' harmonic vibrations. r²SCAN+rVV10, optB88-vdW and RPBE are single points on those. optB88-vdW is close kin to rev-vdW-DF2, so their agreement shows little. RPBE has no dispersion, and can leave a molecule unbound on those structures, which acts as a false barrier to its landing, so its kinetics means little for bulky precursors.", "network": "The steps were listed by rule: the loss of each ligand, the scissions of small fragments, chosen transfers of H and of ligands, and the ways to volatile products. A step outside that list may be faster. A metal complex or silane that any of our cycles doses is taken only in the pose in which it lands, even where a step makes it on the face. Some have a form that is lower by 0.2 to about 2 eV, so such a step can be far too slow. A larger ligand breaks down only by the one or two routes that a rough search with the learned potential PET-MAD found easiest, and takes H in one order. That choice matters: for one Ru precursor, adding other cycles' carbon fragments cut the growth 7 to 600 times, and the precursor's own deposition thousands of times.", "rates": "Harmonic transition-state theory, on the adsorbates' own modes less a saddle's lowest, with those under 50 cm⁻¹ raised to that, and ideal gases with their full entropy. There's no tunnelling, and equivalent paths count once. Diffusion and a molecule's landing in its adsorbed state are assumed to have no barrier. An atom joins or leaves a solid, with no barrier, as a bare adatom. On a flat face a lone one usually lies well above the solid, so the last ligand may leave more easily at a real step or island. A metal atom can also do so with one of the face's O, as at a kink, and in a further run with one halogen. Either can give etching, which may or may not be real. Where DFT's layers of a compound film's own elements, or of Al or Zn, gather into islands, atoms also pass straight between those and the solids, which can speed etching as well as growth, though a step's values are a lone adatom's. Other atoms first have to leave theirs.", "simulation": "Our own mean-field rate equations, with 15 sites a nm² and nothing fitted to measurements, ran from the clean face for up to 100 cycles. Residues can go on building up for thousands, so even a growth that isn't marked as still changing may later fall, or stop. By-products never return, one with a metal, Si or B but no C or H leaves no faster than its vapour pressure in that functional allows (where it isn't also a reactant, and the calculated solids and 100 Pa of O2 can make it up; RPBE's is often many powers of ten above the others', and can give false etching), and the face keeps its structure. In a cycle, residues stay on top and block the face, and a solid that their chemical potentials favour is only noted. The precursor was also run by itself, on the steps that all its cycles on this face share, and once more with its metal's carbides, nitrides, oxides and phosphides free to grow and one atomic layer of the film within reach. Any carbon of its own can also become graphite, with no barrier, in a third such run, and in no other. In those three its own O, and its N except on a nitride, are crowded as its other fragments are. No other solid has a surface of its own, so the model can miss the growth of an oxide that ends a real window. The cycles ended sooner only where they repeated exactly, or were very slow to integrate. Any others are marked as still changing if their deposit varied by over 5% plus 0.005 atoms a nm² in the last 30, unless they swing. A swing's mean can depend on the time steps. Bare foreign adatoms that are under 1e-20 a site name no solid, unless the face also holds islands of them, or bare carbon chains.", "crowding": "A fragment's binding weakens as in DFT's layers of it, or of one with the same two or more atoms other than H, and steeply beyond the densest, which a small cell can make too sharp for a large ligand. Any other, and NH3, is raised by the layer's spreading pressure times its van der Waals footprint, and if it's volatile by at most its binding. Any attraction in DFT's layers is left out, unless single atoms gather into islands. A gas with a calculated vapour pressure counts as volatile above 1e-4 Pa, a sharp switch that can itself start or stop the growth. Only this cycle's own layers lend their curves, so another cycle on this face may crowd the same fragment differently. A molecule that may lie on top of the layer takes almost no room, so one that evaporates slowly can pile up past a layer. A metal complex's saddle is raised as its reactants are, and any other by the mean of its two sides. There are no hydrogen bonds between unlike species, so NH3 and H2O are hindered too much. In 5678 of our rev-vdW-DF2 calculations of a fragment or a saddle in a layer of another, made after this rule was chosen, the mean rise was 0.52 eV, and 0.80 eV by this rule, whose mean error was 0.50 eV (77% of the rises' mean size). 40% of those layers were of O, CO, Cl or F, and 75% on pure metals. A full layer can jam, since a step's products need their whole size in it, which can give a false lack of growth. Growth can be very sensitive to those sizes: making one residue 7% smaller cut one cycle's a hundredfold, and giving fragments that differ only in H their own sizes, in place of one, moved some onsets by over 200 K, in several functionals alike. The model also assumes that H crowds only H, that bare metal atoms crowd only each other, that a co-reactant's own O, N, halogen, Si, B, Al or Zn species crowd only each other (but for O beside a halide or oxide precursor), and that all the rest crowd each other. In DFT's layers those groups do crowd each other. The assumption stands in for a real layer's defects and for reactions on top of it, so the groups' amounts can add up to more than a real face holds. One further run has a single group. Where a layer was calculated in two cells, and its lone fragment binds more strongly in the wider one than in the narrower, that gain is left out, as is any smaller repulsion."}, "checks_against_measurements": ["This model missed our pass mark against published processes (70% of each outcome right, and temperatures within 50 K, better than guessing their median and 75% in order). So did an earlier version, whose cases guided its changes. It ran at its own doses, on flat faces, and is fitted to no case, but wasn't built blind to any. Growth counted, self-limited or not, at any temperature that the paper tried, unless one foreign solid stayed favoured. The figures are rev-vdW-DF2's. Its new cases are too few for a pass. Of 6 processes that grew the metal, it grew it in 3, but all of those are just old cases with one more dose. In 6 that grew an oxide or a nitride, it grew no metal, but nothing else either. For 7 precursors, its temperatures of decomposition were a mean 219 K from the published ones (42% of the absolute temperature; +162 K with its sign), or 120 K (23%; +40 K) if their carbon can become graphite, against 85 K for guessing their median. Many of the published ones are only upper bounds, and one is disputed. On the old cases, which are no test of the changes, it grew the metal in 19 of the 24 that did (RPBE in 4, and rev-vdW-DF2 in 2 if every adsorbate crowds every other), and wrongly in 3 of the 11 that didn't. It was off by 78 K (16%; +58 K) in 18 lowest reported temperatures of growth, against 47 K for guessing, and by 267 K (50%; +255 K) in 8 of decomposition, or 126 K (24%; +37 K) with graphite, against 86 K. Temperatures outside 50 to 650 °C count as those ends, and without graphite 9 of the 15 precursors didn't decompose below 650 °C. Most of the processes that grew the metal burn the ligands of Ru, Rh or Ir, and none confirms the model's growth from a chloride, or of a silicide or an aluminide.", "Against the tabulated enthalpies of 26 whole reactions of 12 precursors (halides, carbonyls and RuO₄), for each molecule of precursor, the mean absolute error was 1.57 eV (47% of the mean size) in rev-vdW-DF2, 1.59 (47%) in r²SCAN+rVV10, 1.94 (57%) in optB88-vdW and 1.76 (52%) in RPBE. Every one was too far uphill in every method, so the methods' spread doesn't show this error. VASP repeated three of them in all but RPBE, and was a further 0.05 to 0.36 eV uphill (2% to 13% of the error). In rev-vdW-DF2, 93 differences between them of over 0.3 eV (5.1 on average) were 15% off, and 95% had the right sign. So rev-vdW-DF2 missed our pass mark (0.5 eV and 15%). For 3 that burn two precursors' ligands, the mean absolute error was 5.53 eV (8.9% of the mean size) in rev-vdW-DF2, 4.46 (7.1%) in r²SCAN+rVV10, 5.67 (9.1%) in optB88-vdW and 4.88 (7.8%) in RPBE. So rev-vdW-DF2 missed our pass mark (the same).", "Against 15 barriers of small molecules on Ru, Rh, Ir and NiAl, derived from measurements (three are those of functionals that match molecular beams, one of them RPBE), the mean absolute error was 0.41 eV (46% of the mean size) in rev-vdW-DF2, 0.50 (55%) in r²SCAN+rVV10, 0.35 (39%) in optB88-vdW and 0.16 (18%) in RPBE. On average rev-vdW-DF2 put the 7 from the gas 0.56 eV (77%) too low, the 5 splittings on the surface 0.29 eV (31%) too low and the 3 recombinations 0.28 eV (22%) too high. In rev-vdW-DF2, 29 differences between them of over 0.2 eV (0.87 on average) were 58% off, and 86% had the right sign. So rev-vdW-DF2 missed our pass mark (0.2 eV and 25%, with differences under 50% off and 85% right in sign). RPBE met it. Trends between faces are barely tested. No measured case had a halogen, a precursor or a large ligand, or was on Mo or a silicide.", "Against 9 binding energies of H, O and small molecules on Ru, Rh and Ir, derived from measurements, the mean absolute error was 0.33 eV (29% of the mean size) in rev-vdW-DF2, 0.49 (43%) in r²SCAN+rVV10, 0.33 (29%) in optB88-vdW and 0.29 (25%) in RPBE. In rev-vdW-DF2, all of them were too strong. RPBE's error is mostly that of NH₃ and two alkanes, which it binds too weakly or not at all. In rev-vdW-DF2, 7 differences between them of over 0.2 eV (0.61 on average) were 25% off, and 100% had the right sign. So rev-vdW-DF2 missed our pass mark (0.2 eV and 25%, with differences under 50% off and 85% right in sign). Trends between faces are barely tested. No measured case had a halogen, a precursor or a large ligand, or was on Mo or a compound."], "this_network": {"fragments": 61, "steps": {"with a saddle": 97, "with an estimated top": 2, "dropped, since a fragment of theirs falls apart by itself": 1}, "layers": 12}, "how_steps_are_given": "Each functional's list is the reaction energy and the barrier (electronic, in eV), and log10 of the rate constant per second at 200, 300 and 400 °C. All are for the bare face, and count from reactants that lie apart, so crowding changes them. A rate is the constant times each reactant's coverage, and a landing's is for one site at its dose's pressure. The bonds and the prefactor are rev-vdW-DF2's, and the prefactor goes with the electronic barrier at 300 °C. The lists of fastest steps rank only scissions, chosen transfers and desorption, and not additions or most other reverse steps, which may be faster.", "cycle": {"simulation": "rev-vdW-DF2's at 525 °C", "outcome": "self-limited growth, with solid C favoured", "its last cycle's balance for each Ir atom, to two figures, without traces but with side reactions, which an endless supply of gas can make huge": "39 IrF6(g) + 52000 (CH3)2NNH2(g) → Ir(s) + 6 IrF5(g) + 32 IrF4(g) + 1.4 HN(CH3)2(g) + 18000 CH3NCH2(g) + 0.4 C2H4(g) + 0.26 N2H4(g) + 7.2 CH2NH(g) + 1.7 C2H2(g) + 69000 HCN(g) + 110000 H2(g) + 1400 N2(g) + 15000 NH3(g) + 76 HF(g) + 0.12 F(g)", "route": "One closed route along that cycle's net flows, for one unit of Ir. Others run beside it, so its net reaction needn't be the balance.", "net": {"reaction": "IrF6(g) + 2 (CH3)2NNH2(g) → Ir(s) + 2 CH3NCH2(g) + N2(g) + 6 HF(g)", "electronic energy, and free energy at 200, 300 and 400 °C with each gas at 1 bar, in eV": {"rev-vdW-DF2": [-4.87, -9.55, -10.43, -11.32], "r²SCAN+rVV10": [-4.43, -9.11, -9.99, -10.88], "optB88-vdW": [-4.7, -9.38, -10.26, -11.15], "RPBE": [-5.54, -10.22, -11.1, -11.98]}, "agreement": "The functionals agree on the sign at 300 °C, where they differ by up to 1.11 eV, or 11% of its mean size.", "by_other_methods": {"about": "Enthalpy at 298 K, partly from measurement. The gases and the solid's free atoms are in each method, in Gaussians, with rev-vdW-DF2's vibrations. The atoms condense by their elements' measured enthalpies of sublimation (CRC Handbook, 2000), and a compound forms from its elements in rev-vdW-DF2. It has no spin–orbit coupling, whose lowering of a heavy atom would put deposition further downhill. No rate or simulation uses it. Against the tabulated enthalpies of 12 reductions of gaseous halides and oxides by H₂, the mean absolute error was 0.46 eV (20% of the mean size) in ωB97M-V, 0.55 (23%) in ωB97M(2) and 0.35 (15%) in CCSD(T). So ωB97M-V missed our pass mark (0.5 eV and 15%). On the 26 reactions by which the slabs' methods were checked, the mean absolute error was 0.72 eV (21% of the mean size) in ωB97M-V, 0.85 (25%) in ωB97M(2) and 0.32 (9.4%) in CCSD(T). On the 3 that burn ligands, the mean absolute error was 1.68 eV (2.7% of the mean size) in ωB97M-V, 1.68 (2.7%) in ωB97M(2) and 0.32 (2.1%) in CCSD(T) (on the 1 that gave a value). No scored case had Rh or Ir.", "enthalpy_at_25_°C_eV": {"CCSD(T)": -7.93, "ωB97M-V": -7.17, "ωB97M(2)": -6.92}}}, "doses": [{"dose": "IrF6", "sum": "IrF6(g) → Ir(s) + 6 F*", "steps": [{"step": "IrF6(g) → IrF6*", "rev-vdW-DF2": [-2.34, 0.0, 3.7, 3.6, 3.6], "r²SCAN+rVV10": [-2.91, 0.0, 3.7, 3.6, 3.6], "optB88-vdW": [-2.52, 0.0, 3.7, 3.6, 3.6], "RPBE": [-1.21, 0.0, 3.7, 3.6, 3.6]}, {"step": "IrF6* → IrF5* + F*", "rev-vdW-DF2": [-0.72, 0.17, 10.6, 10.9, 11.2], "r²SCAN+rVV10": [-0.82, 0.16, 10.8, 11.1, 11.3], "optB88-vdW": [-0.66, 0.18, 10.5, 10.8, 11.1], "RPBE": [-0.29, 0.47, 7.4, 8.3, 8.9], "bonds_at_the_saddle": "Ir–F 2.58 Å", "log10_prefactor": 12.4}, {"step": "IrF5* → IrF4* + F*", "note": "In DFT further bonds parted beyond its top.", "rev-vdW-DF2": [-0.33, 0.43, 8.4, 9.2, 9.8], "r²SCAN+rVV10": [-0.21, 0.5, 7.7, 8.6, 9.3], "optB88-vdW": [-0.36, 0.43, 8.4, 9.2, 9.8], "RPBE": [-0.42, 0.43, 8.4, 9.2, 9.8], "bonds_at_the_saddle": "Ir–F 2.54 Å", "log10_prefactor": 13.0}, {"step": "IrF4* → IrF3* + F*", "rev-vdW-DF2": [-0.56, 0.3, 9.2, 9.8, 10.1], "r²SCAN+rVV10": [-0.58, 0.27, 9.5, 10.0, 10.4], "optB88-vdW": [-0.51, 0.33, 8.9, 9.5, 9.9], "RPBE": [-0.63, 0.32, 8.9, 9.5, 9.9], "bonds_at_the_saddle": "Ir–F 2.14 Å", "log10_prefactor": 12.4}, {"step": "IrF3* → IrF2* + F*", "rev-vdW-DF2": [0.24, 0.56, 7.6, 8.6, 9.3], "r²SCAN+rVV10": [0.44, 0.71, 5.9, 7.2, 8.2], "optB88-vdW": [0.26, 0.57, 7.5, 8.5, 9.3], "RPBE": [0.02, 0.43, 9.0, 9.8, 10.3], "bonds_at_the_saddle": "Ir–F 2.69 Å", "log10_prefactor": 13.5}, {"step": "IrF2* → IrF* + F*", "rev-vdW-DF2": [-0.33, 0.14, 10.7, 10.9, 11.1], "r²SCAN+rVV10": [-0.38, 0.14, 10.7, 11.0, 11.2], "optB88-vdW": [-0.32, 0.13, 10.8, 11.0, 11.2], "RPBE": [-0.25, 0.22, 9.9, 10.3, 10.6], "bonds_at_the_saddle": "Ir–F 2.04 Å", "log10_prefactor": 12.2}, {"step": "IrF* → Ir* + F*", "rev-vdW-DF2": [1.38, 1.38, -1.9, 0.6, 2.4], "r²SCAN+rVV10": [1.44, 1.44, -2.5, 0.1, 2.0], "optB88-vdW": [1.34, 1.34, -1.3, 1.3, 2.9], "RPBE": [1.51, 1.51, -3.3, -0.6, 1.4], "bonds_at_the_saddle": "Ir–F 2.14 Å", "log10_prefactor": 12.8}, {"step": "Ir* → Ir(s)", "reaction_energy_eV": {"rev-vdW-DF2": -1.83, "r²SCAN+rVV10": -1.93, "optB88-vdW": -1.73, "RPBE": -1.72}}]}, {"dose": "(CH3)2NNH2", "sum": "2 (CH3)2NNH2(g) + 6 F* → 2 CH3NCH2(g) + N2(g) + 6 HF(g)", "steps": [{"step": "(CH3)2NNH2(g) → (CH3)2NNH2*", "times": "2", "rev-vdW-DF2": [-1.85, 0.0, 5.0, 5.0, 4.9], "r²SCAN+rVV10": [-2.19, 0.0, 5.0, 5.0, 4.9], "optB88-vdW": [-1.83, 0.0, 5.0, 5.0, 4.9], "RPBE": [-0.47, 0.0, 3.8, 3.1, 2.7]}, {"step": "(CH3)2NNH2* → N(CH3)2* + NH2*", "times": "2", "rev-vdW-DF2": [-0.88, 0.2, 11.5, 11.8, 12.0], "r²SCAN+rVV10": [-0.96, 0.29, 10.6, 11.0, 11.3], "optB88-vdW": [-0.86, 0.17, 11.9, 12.1, 12.2], "RPBE": [-0.81, 0.2, 11.5, 11.8, 12.0], "bonds_at_the_saddle": "N–N 1.90 Å", "log10_prefactor": 13.5}, {"step": "N(CH3)2* → CH3NCH2* + H*", "times": "2", "rev-vdW-DF2": [-0.54, 0.39, 9.7, 10.3, 10.7], "r²SCAN+rVV10": [-0.6, 0.35, 10.1, 10.6, 10.9], "optB88-vdW": [-0.48, 0.48, 8.7, 9.5, 10.0], "RPBE": [-0.46, 0.46, 8.9, 9.6, 10.1], "bonds_at_the_saddle": "C–H 1.40 Å", "log10_prefactor": 13.6}, {"step": "CH3NCH2* → CH3NCH2(g)", "times": "2", "rev-vdW-DF2": [1.98, 1.98, -1.9, 1.6, 4.1], "r²SCAN+rVV10": [2.27, 2.27, -4.9, -0.9, 1.9], "optB88-vdW": [1.9, 1.9, -1.1, 2.3, 4.6], "RPBE": [0.85, 0.85, 10.2, 11.6, 12.6], "log10_prefactor": 19.0}, {"step": "NH2* → NH* + H*", "rev-vdW-DF2": [-0.21, 1.04, 3.8, 5.5, 6.6], "r²SCAN+rVV10": [-0.25, 1.05, 3.7, 5.4, 6.6], "optB88-vdW": [-0.19, 1.1, 3.2, 5.0, 6.2], "RPBE": [-0.15, 1.13, 2.9, 4.7, 6.0], "bonds_at_the_saddle": "N–H 1.36 Å", "log10_prefactor": 14.6}, {"step": "NH* → H* + N*", "rev-vdW-DF2": [0.21, 1.19, 2.1, 4.1, 5.5], "r²SCAN+rVV10": [0.14, 1.21, 2.0, 4.0, 5.4], "optB88-vdW": [0.23, 1.24, 1.6, 3.7, 5.1], "RPBE": [0.23, 1.2, 2.1, 4.1, 5.5], "bonds_at_the_saddle": "N–H 1.41 Å", "log10_prefactor": 14.6}, {"step": "NH2* + N* → NH2N*", "rev-vdW-DF2": [1.06, 1.66, -3.8, -0.8, 1.4], "r²SCAN+rVV10": [1.24, 1.86, -6.0, -2.5, -0.1], "optB88-vdW": [1.02, 1.59, -3.1, -0.1, 1.9], "RPBE": [0.88, 1.54, -2.5, 0.3, 2.3], "bonds_at_the_saddle": "N–N 2.06 Å", "log10_prefactor": 13.8}, {"step": "NH2N* → NHN* + H*", "rev-vdW-DF2": [-0.02, 1.04, 4.2, 5.8, 6.9], "r²SCAN+rVV10": [-0.1, 1.11, 3.4, 5.2, 6.4], "optB88-vdW": [-0.04, 1.02, 4.4, 6.0, 7.1], "RPBE": [-0.01, 0.95, 5.1, 6.6, 7.6], "bonds_at_the_saddle": "N–H 1.48 Å", "log10_prefactor": 15.0}, {"step": "NHN* → N2* + H*", "rev-vdW-DF2": [-0.97, 0.66, 7.2, 8.3, 9.1], "r²SCAN+rVV10": [-1.08, 0.76, 6.1, 7.5, 8.4], "optB88-vdW": [-1.01, 0.64, 7.4, 8.5, 9.3], "RPBE": [-1.17, 0.51, 8.8, 9.7, 10.3], "bonds_at_the_saddle": "N–H 1.07 Å", "log10_prefactor": 14.2}, {"step": "N2* → N2(g)", "rev-vdW-DF2": [0.62, 0.62, 9.5, 10.5, 11.2], "r²SCAN+rVV10": [0.77, 0.77, 8.0, 9.3, 10.1], "optB88-vdW": [0.6, 0.6, 9.8, 10.8, 11.4], "RPBE": [0.18, 0.18, 13.0, 13.1, 13.1], "log10_prefactor": 16.0}, {"step": "F* + H* → HF*", "times": "6", "rev-vdW-DF2": [0.08, 0.58, 7.2, 8.2, 8.9], "r²SCAN+rVV10": [0.24, 0.68, 6.2, 7.3, 8.1], "optB88-vdW": [0.11, 0.63, 6.7, 7.8, 8.5], "RPBE": [-0.15, 0.62, 6.9, 7.9, 8.6], "bonds_at_the_saddle": "F–H 1.31 Å", "log10_prefactor": 13.3}, {"step": "HF* → HF(g)", "times": "6", "rev-vdW-DF2": [0.17, 0.17, 11.9, 12.1, 12.2], "r²SCAN+rVV10": [0.22, 0.22, 11.3, 11.6, 11.7], "optB88-vdW": [0.19, 0.19, 11.7, 11.9, 12.0], "RPBE": [0.03, 0.03, 13.0, 13.1, 13.1], "log10_prefactor": 13.5}]}]}, "competing_reactions": {"fastest_steps_of_each_reactant_and_ligand": {"IrF6*": [{"step": "IrF6* → IrF5* + F*", "values": "as above"}, {"step": "IrF6* + H* → IrF5* + HF*", "note": "Its top is the highest of several saddles.", "rev-vdW-DF2": [-0.64, 0.9, 3.7, 5.2, 6.3], "r²SCAN+rVV10": [-0.58, 1.02, 2.3, 4.1, 5.4], "optB88-vdW": [-0.56, 0.95, 3.1, 4.7, 5.9], "RPBE": [-0.44, 1.21, 0.3, 2.5, 4.0], "bonds_at_the_saddle": "Ir–F 2.13 Å, F–H 1.30 Å", "log10_prefactor": 13.1}, {"step": "IrF6* → IrF6(g)", "rev-vdW-DF2": [2.34, 2.34, -8.3, -4.1, -1.2], "r²SCAN+rVV10": [2.91, 2.91, -14.4, -9.1, -5.5], "optB88-vdW": [2.52, 2.52, -10.2, -5.7, -2.6], "RPBE": [1.21, 1.21, 3.7, 5.8, 7.3], "log10_prefactor": 16.5}], "(CH3)2NNH2*": [{"step": "(CH3)2NNH2* → N(CH3)2* + NH2*", "values": "as above"}, {"step": "(CH3)2NNH2* → CH3N(CH2)NH2* + H*", "rev-vdW-DF2": [-0.43, 0.74, 7.0, 8.1, 8.9], "r²SCAN+rVV10": [-0.52, 0.77, 6.7, 7.9, 8.7], "optB88-vdW": [-0.35, 0.8, 6.3, 7.6, 8.4], "RPBE": [-0.29, 0.68, 7.5, 8.6, 9.3], "bonds_at_the_saddle": "C–H 1.52 Å", "log10_prefactor": 14.6}, {"step": "(CH3)2NNH2* → (CH3)2NNH2(g)", "rev-vdW-DF2": [1.85, 1.85, -0.4, 2.8, 5.0], "r²SCAN+rVV10": [2.19, 2.19, -4.1, -0.2, 2.4], "optB88-vdW": [1.83, 1.83, -0.2, 3.0, 5.2], "RPBE": [0.47, 0.47, 13.0, 13.1, 13.1], "log10_prefactor": 19.0}]}, "the_precursor_alone": {"about": "One dose and purge of the precursor on the clean face at 400 °C, in rev-vdW-DF2's simulation.", "gases_given_off_less_taken_up_per_nm2": {"IrF6(g)": -7.8, "IrF4(g)": 7.7, "IrF5(g)": 0.0058}, "left_on_each_nm2": {"F*": 16}, "one_of_its_routes": "IrF6(g) → IrF4(g) + 2 F*", "steps": [{"step": "IrF6(g) → IrF6*", "values": "as above"}, {"step": "IrF6* → IrF5* + F*", "values": "as above"}, {"step": "IrF5* → IrF4* + F*", "values": "as above"}, {"step": "IrF4* → IrF4(g)", "rev-vdW-DF2": [2.69, 2.69, -10.9, -6.0, -2.7], "r²SCAN+rVV10": [2.98, 2.98, -13.9, -8.6, -4.8], "optB88-vdW": [2.75, 2.75, -11.5, -6.6, -3.1], "RPBE": [1.31, 1.31, 3.8, 6.1, 7.7], "log10_prefactor": 17.6}]}, "by_thermodynamics": {"about": "Each reactant's most favourable overall reaction by itself or with the film, whatever its rate, among the calculated solids and this network's gases, by rev-vdW-DF2's free energy at 300 °C.", "IrF6": "none", "(CH3)2NNH2": {"reaction": "(CH3)2NNH2(g) → N2(g) + 2 CH4(g)", "electronic energy, and free energy at 200, 300 and 400 °C with each gas at 1 bar, in eV": {"rev-vdW-DF2": [-1.71, -3.26, -3.54, -3.81], "r²SCAN+rVV10": [-1.76, -3.32, -3.59, -3.87], "optB88-vdW": [-1.83, -3.38, -3.66, -3.94], "RPBE": [-2.3, -3.86, -4.13, -4.41]}, "agreement": "The functionals agree on the sign at 300 °C, where they differ by up to 0.59 eV, or 16% of its mean size."}}, "decomposition_in_the_gas": {"method": "Single points in Gaussian bases in our DFT code, on PBE0-D3(BJ) structures, for the single steps that a search with the learned potential OrbMol-v2 found likeliest. Saddles have transition-state theory's rates, and bonds that break without one a ceiling, from rejoining at every collision. The rates are for 10 Pa of the vapour in 100 Pa of N2, and are forward ones alone, so less is lost where the products rejoin. Surfaces, chains and routes of several steps aren't counted, and can be far faster. Against 5 measured rates of silanes' and aluminium alkyls' eliminations at high pressure, the rates were off by a mean factor of 18.1 in ωB97M-V, 19.8 in PBE0-D3(BJ) and 86.0 in r²SCAN-D4. As free-energy barriers, in ωB97M-V, 8 differences between them of over 0.2 eV (0.68 on average) were 29% off, and 100% had the right sign. So ωB97M-V missed our pass mark (tenfold, with differences under 50% off and 85% right in sign). No transition metal's rate was checked, nor the slowing at low pressure. These rates aren't in the simulation.", "IrF6": {"fastest_at_400_°C": "IrF6 → IrF5 + F", "log10 of a ceiling on the calculated channels' forward rate per second at 200, 300 and 400 °C": {"ωB97M-V": [-12.5, -7.4, -4.0], "PBE0-D3(BJ)": [-14.9, -9.2, -5.4], "r²SCAN-D4": [-21.1, -14.2, -9.4], "ωB97M(2)": [-13.8, -8.3, -4.7], "CCSD(T)": [-13.4, -8.0, -4.5]}}, "(CH3)2NNH2": {"fastest_at_400_°C": "(CH3)2NNH2 → N(CH3)2 + NH2", "log10 of a ceiling on the calculated channels' forward rate per second at 200, 300 and 400 °C": {"ωB97M-V": [-9.6, -4.9, -1.7], "PBE0-D3(BJ)": [-8.5, -4.0, -1.1], "r²SCAN-D4": [-6.3, -2.5, 0.1], "ωB97M(2)": [-10.2, -5.3, -2.0], "CCSD(T)": [-9.4, -4.7, -1.6]}}}}, "simulated_growth": {"about": "Simulated every 25 °C. Growth is the metal's atoms a nm² in the last cycle, and counts from 0.15. It's unlimited, as in chemical vapour deposition, if it's over 30 or if a dose of the precursor by itself still deposits over a quarter as much after 200 to 1,900 s of it, on the shared steps, which lack any traps or routes that this cycle's add. That deposit may then still be changing, by tenfold or more. What one reactant deposits otherwise is named at about that share, and etching is a net loss of the metal. Such rates assume an endless supply of gas. Self-limited growth needn't be saturated, since the cycle may clear the residues that stop a reactant by itself. A window is where growth is self-limited, the metal's share of the deposit is within 9 at.% of the film's, the precursor doesn't go on depositing with its residues, and no foreign solid is named. One is named only if it's favoured at the end of every dose (in unlimited growth, of the precursor's), among the elements and the incomplete set of compounds, nearly all binary, that were calculated. The face also has to hold over one atom a nm² of each of its foreign elements, even if only in whole ligands, so a solid may be favoured within a window too. Of several, the one that gains most for each of its atoms is named, though another may be more stable. Where the cycles swing, and no solid passes that test in all of them, one that passes it in over half of them is named. All four functionals put every checked deposition from a halide, a carbonyl or RuO4 too far uphill, by about half of its enthalpy's mean size, so a lack of growth, or etching, may be false even where they agree.", "doubt": "Up to 400 °C the film is etched as IrF4 in only some functionals (325 to 400 °C in RPBE), so that may be their error.", "rev-vdW-DF2": {"outcomes": {"50 to 500 °C": "no growth of Ir, with solid C favoured", "525 to 625 °C": "self-limited growth, with solid C favoured", "650 °C": "etching, with solid C favoured"}, "°C": [100, 150, 200, 250, 300, 350, 400], "Ir in a cycle": [0, 0, 0, 0, 0, 0, 0], "Ir from the precursor alone": [0, 0, 0, 0, 0, 0, 0], "at_400_°C_where_the_cycles_give_no_growth": {"left_on_each_nm2": {"F*": 12, "N*": 3.9, "CN*": 1.1, "C2*": 0.5}, "most_limiting_step": "(CH3)2NNH2* → N(CH3)2* + NH2*, in the dose and purge of (CH3)2NNH2. Its barrier on the bare face is 0.20 eV. Made ten times faster both ways, it raises the growth a few cycles later from -1.9e-06 to 0.0046, the most of 42 tried that pile up no residue. Over the last 20 of 200 more cycles the mean growth is 0.0046 with that haste, and -1.9e-06 without."}}, "r²SCAN+rVV10": {"outcomes": {"50 to 575 °C": "no growth of Ir, with solid C favoured", "600 to 625 °C": "self-limited growth, with solid C favoured", "650 °C": "etching, with solid C favoured"}, "°C": [100, 150, 200, 250, 300, 350, 400], "Ir in a cycle": [0, 0, 0, 0, 0, 0, 0], "Ir from the precursor alone": [0, 0, 0, 0, 0, 0, 0], "at_400_°C_where_the_cycles_give_no_growth": {"left_on_each_nm2": {"F*": 12, "N*": 4.0, "CN*": 1.1, "C2*": 0.88}}}, "optB88-vdW": {"outcomes": {"50 to 500 °C": "no growth of Ir, with solid C favoured", "525 to 600 °C": "self-limited growth, with solid C favoured", "625 to 650 °C": "etching, with solid C favoured"}, "°C": [100, 150, 200, 250, 300, 350, 400], "Ir in a cycle": [0, 0, 0, 0, 0, 0, 0], "Ir from the precursor alone": [0, 0, 0, 0, 0, 0, 0], "where_the_layer_swings_from_cycle_to_cycle_so_that_the_last_ones'_mean_is_given": "450 °C", "at_400_°C_where_the_cycles_give_no_growth": {"left_on_each_nm2": {"F*": 10, "N*": 3.9, "CN*": 2.6, "C2*": 0.59}, "most_limiting_step": "(CH3)2NNH2* → N(CH3)2* + NH2*, in the dose and purge of (CH3)2NNH2. Its barrier on the bare face is 0.17 eV. Made ten times faster both ways, it raises the growth a few cycles later from -8.1e-06 to 0.0068, the most of 42 tried that pile up no residue. Over the last 20 of 200 more cycles the mean growth is 0.0068 with that haste, and -8.1e-06 without."}}, "RPBE": {"outcomes": {"50 to 300 °C": "no growth of Ir", "325 to 650 °C": "etching"}, "°C": [100, 150, 200, 250, 300, 350, 400], "Ir in a cycle": [0, 0, 0, 0, 0, -2.5, -4.0], "Ir from the precursor alone": [0, 0, 0, 0, 0, -0.47, -4.4], "where_the_layer_swings_from_cycle_to_cycle_so_that_the_last_ones'_mean_is_given": "325 °C", "at_300_°C_where_the_cycles_give_no_growth": {"left_on_each_nm2": {"F*": 16, "N*": 1.1}}}, "rev-vdW-DF2, if every adsorbate crowds every other": {"50 to 250 °C": "no growth of Ir", "275 to 425 °C": "no growth of Ir, with solid IrF3 favoured", "450 to 525 °C": "no growth of Ir", "550 to 650 °C": "self-limited growth"}, "rev-vdW-DF2, if a metal atom can join or leave the film with one halogen, as at a kink": {"50 to 200 °C": "no growth of Ir, with solid C favoured", "225 °C": "self-limited growth, with solid C favoured", "250 to 650 °C": "etching, with solid C favoured"}}, "one_simulated_cycle": {"about": "Cycle 3 of rev-vdW-DF2's simulation at 525 °C, on each nm². Only the largest amounts are given.", "doses": [{"dose": "IrF6", "gases_given_off_less_taken_up": {"IrF6(g)": -6.6, "IrF4(g)": 5.4, "IrF5(g)": 1.0, "N2(g)": 0.44, "F(g)": 0.0091}, "left_after_its_purge": {"F*": 13, "N*": 3.0, "C2*": 1.4, "CN*": 0.079}}, {"dose": "(CH3)2NNH2", "gases_given_off_less_taken_up": {"H2(g)": 18000, "HCN(g)": 12000, "(CH3)2NNH2(g)": -8800, "CH3NCH2(g)": 3000, "NH3(g)": 2500, "N2(g)": 240, "HF(g)": 13}, "left_after_its_purge": {"N*": 3.5, "C*": 2.5, "CN*": 0.42}}]}, "simulated_window_up_to_400_°C": {"rev-vdW-DF2": "none", "r²SCAN+rVV10": "none", "optB88-vdW": "none", "RPBE": "none", "agreement": "No functional has one.", "rev-vdW-DF2, if every adsorbate crowds every other": "none", "rev-vdW-DF2, if a metal atom can join or leave the film with one halogen, as at a kink": "none"}}